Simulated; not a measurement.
{"formula": "TbHg", "space_group": "Pm-3m", "property": "phonon-limited electrical resistivity", "method": {"name": "Harmonic phonons and their coupling to the electrons by linear response in r²SCAN, without spin–orbit coupling, and then the Boltzmann equation, whose result our own script scales to the converged plasma energy", "program": "our DFT code", "known_error": "In our tests it gave 0.35 to 1.6 times the measured resistivities of 37 compounds, and typically 0.85 times, but no crystal in those tests has 4f moments."}, "notes": ["The mesh of phonons stands for a supercell 16 Å wide. The electrons' smearing of 0.4 eV, with which the phonons were calculated, can hide a weak charge-density wave. For the sums over the Fermi surface, the phonons and their coupling were interpolated onto a much denser mesh.", "The wire is a square one along an edge of the cubic cell, whose walls scatter every electron diffusely. Wires in other directions may differ: in our two tests on cubic metals, they gave up to 7% more in NiAl, and about twice as much in ReO₃.", "The 4f moments of Tb, which would scatter the carriers too, are left out. Spin–orbit coupling is left out, which may matter with Hg.", "In our tests on 20 superconductors, λ in r²SCAN was typically 1.5 times the value inferred from experiment.", "The remaining notes are on the crystal's structure and ground state.", "Tb is calculated as trivalent, with its 4f electrons held in the core, so their moment and levels are left out. Its PAW file is pslibrary's, regenerated with an added f projector that was set by agreement with VASP.", "The ground state's values with spin–orbit coupling are our DFT code's without it, plus the changes that VASP finds in r²SCAN, since our DFT code can't add it with our PAW files that hold 4f electrons in the core."], "caution": "Some of these results are doubtful; see the notes after them.", "structure": {"cell": {"a": 3.707}, "sites": [["Tb", "1a", 0, 0, 0], ["Hg", "1b", 0.5, 0.5, 0.5]], "relaxed_in": "r²SCAN", "starting_structure": "a measured one from the Crystallography Open Database"}, "values": {"resistivity_300K_microohm_cm": 44, "resistivity_rise_300K_percent_per_K": 0.34, "resistivity_77K_microohm_cm": 10, "resistivity_of_8nm_wire_along_best_of_three_axes_300K_microohm_cm": 58, "current_weighted_mean_free_path_300K_nm": 3.7, "drude_lifetime_300K_fs": 5.2, "electronic_thermal_conductivity_by_wiedemann_franz_300K_W_per_m_K": 16, "plasma_energy_eV": 4.6, "root_mean_square_fermi_speed_1e6_m_per_s": 0.53, "states_of_both_spins_at_fermi_level_per_eV_per_atom": 0.75, "electron_phonon_coupling_lambda": 0.67, "transport_electron_phonon_coupling": 0.8, "phonon_energy_below_which_half_of_the_transport_coupling_lies_meV": 6.1, "phonon_energy_below_which_half_of_the_resistivity_at_77K_lies_meV": 5.7}, "ground_state": {"method": "r²SCAN", "program": "our DFT code", "energy_above_hull_meV_per_atom": 0, "magnetic_order_without_4f_moments": "none"}, "notes_on_the_results": {"notes": ["The density of states is averaged over much less than 0.1 eV, and a mean over that range differs from it.", "In μΩ cm, the resistivity is 1207 times the transport coupling, λ_tr, over the square of the plasma energy in eV, times 0.99 for how fully 300 K excites the phonons, and times 0.99 for the rest: the current favours the states that scatter least, and the bands change within kT of the Fermi level. The rise with temperature and the value at 77 K are by Ziman's formula, which at 77 K lay 10 to 80% above the full Boltzmann equation in our tests.", "The mean free path isn't scaled to the converged plasma energy, and its convergence with the mesh for the Fermi surface wasn't checked. With an eighth of the points on the mesh for the Fermi surface, the resistivity comes out 1% lower, and the wire's differs by 1%. The full mesh's density of states is within 3% of the converged one. The phonons' own mesh wasn't refined. At q = (0.5, 0, 0) and q = (0.5, 0.5, 0) in the reciprocal axes of the cell that is given, where a distortion would double the primitive cell, the phonons are merely interpolated, so an instability there could be missed."]}, "run_times": {"this_property": ["Our DFT code, r²SCAN single point (2 atoms, 256 k-points): 5 s on 4 vCPUs (AMD EPYC).", "Our DFT code, r²SCAN relaxation, 2 runs (2 atoms, 2 steps): 6 s (2,048 k-points) and 8 s (4,394 k-points) on 4 vCPUs (AMD EPYC).", "Our DFT code, r²SCAN DFPT electron–phonon coupling with its ground state, Boltzmann resistivity and Eliashberg equations (2 atoms, 1,458 k-points, 54-point q-mesh, 21,296-point fine k- and q-mesh): 2.6 min on 16 vCPUs (AMD EPYC).", "Together these used 42 vCPU-minutes."]}}